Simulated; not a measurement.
{"material": "amorphous Al₇₀Hf₁₈Si₁₂ oxynitride with 50% N", "nominal_atomic_percent": {"Al": 30.17, "Hf": 7.76, "N": 28.45, "O": 28.45, "Si": 5.17}, "how_its_cells_were_made": "The learned potential PET-MAD-S 1.6 cooled 6 melts of about 101 atoms (starting temperature 3700 to 4300 K) at 80 to 95 K/ps, with its pressure corrected to DFT's, to 45% of their starting temperature, and then to 300 K in a few ps. VASP, in r²SCAN+rVV10 without spin, then relaxed each glass's atoms and volume at 0 K. Springs kept the hot anions from pairing. So fast a quench leaves more disorder than a real glass has, and the composition may really crystallise or unmix.", "cell": "Number 4 of 6. One cell's values scatter about the glass's.", "atoms_in_the_cell": {"Al": 30, "Hf": 7, "N": 28, "O": 29, "Si": 6}, "structure": {"method": "A learned potential's quench, last relaxed in r²SCAN+rVV10 by our DFT code.", "cubic_cell_side_angstrom": 10.315, "positions_angstrom": {"Al": [[6.1, 6.59, 0.51], [4.05, 5.37, 4.44], [0.91, 9.8, 5.56], [7.83, 6.56, 8.87], [6.49, 5.39, 6.58], [0.84, 7.22, 1.27], [10.03, 7.37, 3.62], [2.27, 7.68, 7.11], [7.29, 3.35, 9.19], [5.48, 7.51, 7.82], [3.84, 3.03, 2.11], [8.79, 8.98, 0.54], [0.21, 10.28, 2.49], [1.11, 4.43, 2.65], [4.69, 4.9, 9.32], [0.22, 6.88, 9.07], [3.46, 4.89, 7.16], [9.19, 2.82, 3.13], [3.32, 7.73, 10.12], [3.54, 5.62, 1.84], [2.83, 8.16, 3.47], [1.23, 5.05, 5.41], [9.4, 4.0, 7.5], [7.23, 1.13, 1.56], [6.33, 4.32, 3.65], [3.23, 0.21, 1.33], [1.7, 4.2, 10.17], [4.88, 0.39, 3.71], [0.34, 2.2, 5.31], [1.61, 2.43, 7.8]], "Hf": [[8.49, 0.18, 4.56], [9.77, 1.97, 0.22], [9.29, 0.59, 7.69], [8.69, 5.04, 1.37], [3.63, 10.28, 7.55], [9.13, 7.39, 6.34], [6.39, 7.48, 3.92]], "N": [[7.49, 3.88, 7.02], [0.73, 3.72, 6.63], [6.25, 7.91, 9.49], [8.74, 2.24, 4.96], [5.04, 5.68, 7.69], [6.05, 5.68, 4.85], [9.39, 9.42, 6.12], [4.56, 0.89, 5.73], [7.89, 4.12, 2.87], [8.92, 1.03, 2.3], [1.4, 0.29, 1.11], [4.72, 4.54, 2.8], [0.4, 0.57, 4.2], [8.97, 2.52, 8.59], [1.44, 8.06, 10.05], [7.21, 5.19, 10.02], [3.97, 1.79, 0.76], [4.33, 6.19, 0.28], [9.88, 8.53, 2.01], [7.29, 7.01, 7.15], [6.35, 9.58, 4.44], [3.71, 3.89, 5.71], [10.06, 3.56, 1.43], [2.48, 4.17, 1.48], [0.8, 1.07, 6.83], [9.73, 10.14, 9.61], [7.3, 0.89, 6.51], [5.25, 0.39, 8.99]], "O": [[1.11, 2.71, 9.48], [0.58, 7.64, 7.52], [3.78, 2.06, 3.66], [0.48, 3.41, 3.94], [5.42, 3.23, 9.26], [0.04, 6.01, 2.44], [5.95, 1.23, 2.64], [4.2, 7.23, 4.04], [2.94, 4.52, 8.84], [5.32, 9.04, 6.88], [3.54, 9.76, 2.98], [10.17, 6.14, 5.12], [3.41, 1.99, 8.14], [7.6, 2.33, 0.34], [9.39, 5.72, 8.11], [2.45, 6.1, 6.39], [3.6, 7.97, 8.3], [2.53, 7.19, 1.96], [4.26, 9.14, 0.53], [0.71, 5.68, 10.28], [8.4, 7.7, 4.34], [2.48, 9.16, 6.21], [6.08, 2.88, 4.89], [2.18, 10.24, 8.89], [7.1, 9.83, 0.68], [8.99, 7.47, 9.89], [1.21, 8.26, 4.2], [6.81, 7.0, 2.04], [2.23, 5.3, 3.92]], "Si": [[7.39, 2.54, 5.95], [4.48, 1.85, 9.49], [5.75, 9.45, 10.02], [5.99, 10.23, 5.99], [4.4, 2.51, 5.13], [1.1, 9.75, 9.97]]}}, "density": {"method": "The volume that VASP's r²SCAN+rVV10 gave after the learned potential's quench.", "known_error": "It was 4% from the measured density (root mean square) in 45 oxide glasses and dense films.", "g_per_cm3": 4.67}, "thermal_conductivity": {"method": "Calculated by the harmonic theory of Allen and Feldman, in r²SCAN+rVV10 without spin, by our plane-wave PAW DFT code. That relaxed the cell's atoms again at its volume, to 0.003 eV/Å, and found its force constants by perturbation theory, at 500 eV and Γ. They were interpolated to 4×4×4 wavevectors, with the long-ranged forces of the Born charges. A mode's diffusivity sums its couplings to the others by the heat flux, and we gave that sum's delta function a Gaussian's standard deviation of 1.5 meV, which is four spacings of the lower half of the modes. The modes have Bose–Einstein statistics, and the structure is frozen at every temperature. Anharmonicity, the long free paths of sound waves, any electrons' heat and a film's interfaces are left out.", "known_error": "It usually reads low, and it failed its check on films. For about 55 bulk oxide glasses at room temperature, it gave a median 0.8 of the measured value, and 0.65 to 1.1 for eight in ten. About a quarter of those were measured as diffusivities, which we multiplied by our own heat capacities. For 19 oxide and nitride films the median was 0.8 too, but that range was 0.5 to 1.6, and it predicted the changes between one laboratory's films no better than assuming none. In–Zn and In–Ga–Zn oxides read 0.45 to 0.75, and no oxide of Hf or Zr could be checked. Other temperatures are nearly unchecked, and the cold values can be much lower still, as Si₃N₄'s was at 100 K.", "at_300_k_w_per_m_k": 1.18, "along_x_y_and_z_at_300_k_w_per_m_k": [1.18, 1.2, 1.17], "by_temperature_w_per_m_k": {"100 K": 0.416, "150 K": 0.686, "200 K": 0.902, "250 K": 1.06, "300 K": 1.18, "400 K": 1.34, "500 K": 1.43, "600 K": 1.49}}, "dielectric_response": {"method": "Perturbation theory in r²SCAN+rVV10 by our DFT code, on a shifted 2×2×2 mesh, with the ions' part from the harmonic modes at Γ. One soft mode can dominate that part in a cell.", "known_error": "These weren't themselves checked against measurements. In 356 oxide cells both constants were a median 2% above those of a method in VASP, whose static constant erred by about 25% against measured oxides. That one was 1.6 to 1.8 times too high for five of nine films with much La or Zr, and only 0.4 to 0.6 of the four highest measured constants, those of Nb₂O₅, SrTa₂O₆, LaLuO₃ and a bismuth borate.", "electronic_dielectric_constant": 4.02, "static_dielectric_constant": 12.7, "mean_born_charges_e": {"Al": 2.82, "Hf": 4.3, "N": -2.52, "O": -2.17, "Si": 3.15}}, "run_times": ["r²SCAN+rVV10 relaxation, perturbation theory with a field and Allen–Feldman sums in our DFT code (100 atoms): 444 s on 16 vCPUs (AMD EPYC)."]}